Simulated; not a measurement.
{"step": "Ni(acac)2* → Ni(CH3C(O)CC(CH3)O)(acac)* + H*", "covered_by": "CH3*, 12 in the cell, or 7.3 a nm²", "abbreviations": {"acac": "acetylacetonate, C5H7O2"}, "face": "NiAl(110)", "about": "Part of a network of reactions for the thermal atomic layer deposition of NiAl on itself. The slab was cut from the crystal at rev-vdW-DF2's lattice (a = 2.881 Å), and is 6.2 Å thick, with its lowest 50% of atoms held and Al and Ni outermost. In rev-vdW-DF2 it had the lowest surface energy of 8 endings of 5 low-index faces that aren't polar, each in its smallest cell, at chemical potentials midway between those of the film's equilibria with its two neighbouring solids. In rev-vdW-DF2's tests of this slab with Cl, CO and an adatom, a finer k-mesh than the energies' moved an energy of adsorption by up to 0.02 eV (1.2%), a wider cell (where the site was the same) by 0.01 eV (1.1%), and more held layers by 0.04 eV (2.9%), where the percentages are of those energies' mean size.", "method": "Plane-wave PAW DFT in our DFT code. rev-vdW-DF2 made the structures and vibrations, from starts that learned potentials proposed, and r²SCAN+rVV10, optB88-vdW and RPBE are single points on those structures. optB88-vdW is close kin to rev-vdW-DF2, so their agreement shows little. RPBE has no dispersion, so it binds large fragments too weakly, to the slab and to each other. A star marks what is adsorbed. Energies are electronic, with no zero-point energy unless they say so. PET-MAD ran with D3 dispersion. The slab is Al56Ni56, with its lowest 56 atoms held, in a cell of 1.64 nm² by 25 Å, with a dipole correction. Its k-mesh is 2×2 shifted for structures and 3×3 for energies, which are extrapolated from a Gaussian smearing of 0.2 eV. Each energy had a search for lower electronic states. rev-vdW-DF2's also tested for a magnet, and the other methods have spin only where it found one. In a bond or a structure the slab's atoms are marked (s) and the layer's (l), and z is from the slab's highest atom under the layer alone. Atoms count as bonded within 1.22 times the sum of their covalent radii plus 0.1 Å, and hollows of different stacking aren't told apart. Wavenumbers are with the slab held still, so by the reduced mass the stretch of a bond to one of its atoms is too low, by up to about half where that atom is much the lighter. The layer is held still too, so the stretch of a heavy atom's bond to one of its light atoms can be several times too low. The layer's copies are spectators, and whatever the equation names is added to them. Every structure has that same count, which stay whole on the slab but are arranged anew, and its energy is taken against the layer alone, as its own search arranged it, which needn't be the lowest way. What is added can squeeze the spectators into the rest of a small cell, which can cost more than on a wide face at this coverage. Only a metal atom that is added, bare or in a complex, may bond to spectators, and not if one of its ligands is their like. Any other bond to one counts as another species, and so as another step. Whether such a layer would form, or last at a process's temperature, isn't tested here. Each reactant and product is at its lowest found, in a cell of its own with the whole layer. But Ni(acac)2* was sought by landing the free molecule, so a lower form may lie behind a barrier. A path may pass through such a form, and the values still count from the given one.", "the_layer_alone_in_rev-vdW-DF2": {"copies_by_their_bonds": {"C to 1 Al": 7, "C to 1 Al and 2 Ni": 5}}, "search": "The learned potential PET-MAD began 18 scans and 40 guesses with the bonds half made, tried tops in 80 further arrangements of the spectators, and refined the lowest. DFT tried 3 of its lowest paths, and a lower one may exist. Moves between sites, of the spectators too, are taken to be faster than the step.", "known_errors": ["Against 15 barriers of small molecules on Ru, Rh, Ir and NiAl, derived from measurements (three are those of functionals that match molecular beams, one of them RPBE), the mean absolute error was 0.41 eV (46% of the mean size) in rev-vdW-DF2, 0.50 (55%) in r²SCAN+rVV10, 0.35 (39%) in optB88-vdW and 0.16 (18%) in RPBE. On average rev-vdW-DF2 put the 7 from the gas 0.56 eV (77%) too low, the 5 splittings on the surface 0.29 eV (31%) too low and the 3 recombinations 0.28 eV (22%) too high. In rev-vdW-DF2, 29 differences between them of over 0.2 eV (0.87 on average) were 58% off, and 86% had the right sign. So rev-vdW-DF2 missed our pass mark (0.2 eV and 25%, with differences under 50% off and 85% right in sign). RPBE met it. Trends between faces are barely tested. No measured case had a halogen, a precursor or a large ligand, or was on Mo or a silicide.", "In all 26 whole reactions that were checked against tabulated enthalpies (of metal halides, carbonyls and RuO₄), all four methods put the way from the gaseous precursor to the film too far uphill, by a mean 1.6 to 1.9 eV a molecule (47% to 57% of the mean size). Their spread doesn't show this error, and how it's shared among the steps is unknown.", "That check is of clean faces. Among spectators only two values were checked, water's binding among O on Ru and CO's barrier to burning among O on Rh (with 0.44 of a layer, against the measured 0.5), and the mean absolute error was 0.18 eV (20% of the mean size) in rev-vdW-DF2, 0.33 (37%) in r²SCAN+rVV10, 0.18 (21%) in optB88-vdW and 0.27 (30%) in RPBE. These are too few for a pass.", "A lower arrangement may exist. A fragment that is no step's reactant has seldom had such a start.", "Of 161 random states and tops on covered faces, a search twice as long from another seed found one lower by over 0.1 eV for 29 (18%), by 1.12 eV at most, and only a higher one for 25. It found one for 1 of the 2 that had none.", "In 14 random cases with no spin in the narrower cells, VASP's r²SCAN+rVV10 gave the saddles' heights over their two ends within 0.008 eV of this program's on average (1.0% of their mean size), and 0.04 eV at worst."], "outcome": "The top is a saddle that was converged on DFT's forces, with a negative curvature along its mode. DFT relaxations from its two sides gave the structures before and after it. Those could stop at 0.05 eV/Å, so either may be a shelf and no true minimum.", "top_above_the_reactants_eV": {"covered": {"rev-vdW-DF2": 2.14, "r²SCAN+rVV10": 2.11, "optB88-vdW": 2.29, "RPBE": 3.76, "range": "1.65 eV, 64% of their mean size (0.18 eV without RPBE)"}, "clean": {"rev-vdW-DF2": 1.68, "r²SCAN+rVV10": 2.02, "optB88-vdW": 1.84, "RPBE": 2.39}}, "top_above_the_free_molecule_eV": {"covered": {"rev-vdW-DF2": 1.25, "r²SCAN+rVV10": 1.0, "optB88-vdW": 1.16, "RPBE": 4.54, "range": "3.54 eV, 178% of their mean size (0.25 eV without RPBE)", "signs": "agree"}, "clean": {"rev-vdW-DF2": -0.09, "r²SCAN+rVV10": -0.33, "optB88-vdW": -0.19, "RPBE": 2.46}}, "rise_of_the_top_from_the_clean_face_eV": {"rev-vdW-DF2": 1.33, "r²SCAN+rVV10": 1.32, "optB88-vdW": 1.35, "RPBE": 2.08, "range": "0.76 eV, 50% of their mean size (0.03 eV without RPBE)", "signs": "agree"}, "rates": {"about": "By transition-state theory, at kT/h over the highest in free energy of the top and the two sides, with no tunnelling, diffusion or count of equivalent paths. Where two fragments meet, a constant is per site, and is to be multiplied by both coverages. The adsorbate's atoms vibrate harmonically on a rigid slab, with imaginary modes and those under 50 cm⁻¹ raised to that, which understates the entropy of what is loosely bound. They leave out the layer's own vibrations and the entropy of its arrangements. The products apart have no energy here, so no rise to them is counted.", "°C": [200, 300, 400], "forward": {"rev-vdW-DF2_zero_point_change_to_the_top_eV": -0.18, "rev-vdW-DF2_prefactor_over_the_top_at_300_°C_per_s": "9.9e+10", "log10_rate_constant_per_s": {"rev-vdW-DF2": [-9.8, -6.2, -3.6], "r²SCAN+rVV10": [-9.6, -6.0, -3.4], "optB88-vdW": [-11.5, -7.6, -4.8], "RPBE": [-27.2, -20.5, -15.8], "range": [17.6, 14.5, 12.4], "range_without_RPBE": [1.9, 1.6, 1.4]}}, "from_the_gas": {"about": "Of an ideal gas that is trapped at every collision, and then either leaves or takes this step, on 15 sites a nm². It assumes a free way to where the path begins, which may be a ready hole in the layer, so the real chance may be orders of magnitude lower.", "collisions_per_site_and_s_at_10_Pa": [5000.0, 4600.0, 4200.0], "log10_chance_per_collision_if_the_way_in_is_free": {"rev-vdW-DF2": [-19.7, -17.5, -15.9], "r²SCAN+rVV10": [-17.0, -15.2, -14.0], "optB88-vdW": [-18.7, -16.7, -15.2], "RPBE": [-54.7, -46.4, -40.5], "range": [37.7, 31.2, 26.5], "range_without_RPBE": [2.7, 2.3, 1.9]}}}, "in_rev-vdW-DF2": {"apart": {"Ni(acac)2*": "it lies clear of the slab"}, "along_the_path": {"before": {"eV_against_the_top_on_the_structures_mesh": -0.38, "parting_C8–H9_Å": 1.16, "bonded": "C to 1 Al; H to 1 Ni; C to 1 Ni; O to 1 Al"}, "top": {"eV_against_the_top_on_the_structures_mesh": 0.0, "parting_C8–H9_Å": 1.66, "bonded": "C to 1 Al and 1 Ni (×2); H to 1 Ni; O to 1 Al"}, "after": {"eV_against_the_top_on_the_structures_mesh": -0.34, "parting_C8–H9_Å": 2.47, "bonded": "C to 1 Al and 1 Ni; H to 1 Al and 1 Ni; C to 1 Ni; O to 1 Al"}}, "at_the_top": {"bonds_to_the_slab_Å": {"C8–Al(s)": [2.07], "C8–Ni(s)": [2.17], "H9–Ni(s)": [1.49], "C10–Ni(s)": [2.02], "C10–Al(s)": [2.52], "O15–Al(s)": [1.89]}, "own_bonds_Å": {"C2–C6": 1.5, "Ni1–O7": 1.87, "C6–O7": 1.27, "C6–C8": 1.48, "C8–C10": 1.55, "C10–C11": 1.52, "Ni1–O15": 1.93, "C10–O15": 1.45, "C16–C20": 1.5, "Ni1–O21": 1.86, "C20–O21": 1.28, "C20–C22": 1.4, "C22–C24": 1.4, "C24–C25": 1.5, "Ni1–O29": 1.85, "C24–O29": 1.29}, "bader_charge_e": -1.45, "bader_charges_e": {"Ni1": 1.0, "C2": 0.01, "C6": 0.77, "O7": -1.08, "C8": -0.68, "C10": 0.25, "C11": 0.02, "O15": -1.19, "C16": 0.02, "C20": 0.74, "O21": -1.07, "C22": -0.05, "C24": 0.72, "C25": 0.02, "O29": -1.08}, "work_function_eV": {"the_layer_alone": 4.2, "with_it": 3.75}, "wavenumbers_cm-1": "852i 33 47 61 77 81 95 109 135 148 158 171 177 181 196 228 235 245 259 263 272 289 315 354 356 405 434 446 459 478 535 566 593 614 645 655 664 675 707 764 765 820 892 933 940 985 996 1000 1005 1007 1012 1017 1042 1074 1178 1181 1270 1328 1344 1346 1350 1386 1404 1411 1414 1418 1421 1424 1429 1440 1444 1511 1525 1922 2899 2926 2946 2953 2989 3008 3010 3018 3046 3051 3074 3094 3114", "to_the_nearest_spectators_Å": ["H13–H(l) 1.82", "H14–H(l) 1.90", "H5–H(l) 1.90"], "structure_Å": "Ni1 0.00 0.00 3.20; C2 -2.35 3.41 3.36; H3 -3.05 2.93 4.07; H4 -1.67 4.04 3.95; H5 -2.94 4.01 2.66; C6 -1.60 2.30 2.67; O7 -0.82 1.66 3.44; C8 -1.95 1.80 1.33; H9 -0.35 1.53 1.01; C10 -2.27 0.29 1.49; C11 -3.20 -0.07 2.65; H12 -2.72 0.17 3.62; H13 -3.39 -1.15 2.67; H14 -4.17 0.44 2.60; O15 -1.07 -0.49 1.67; C16 3.18 0.79 5.73; H17 2.71 1.59 6.32; H18 3.83 1.27 4.99; H19 3.80 0.16 6.39; C20 2.13 -0.01 5.02; O21 1.25 0.68 4.40; C22 2.15 -1.41 5.05; H23 2.88 -1.91 5.68; C24 1.28 -2.22 4.30; C25 1.30 -3.71 4.50; H26 1.98 -4.00 5.31; H27 0.29 -4.07 4.73; H28 1.62 -4.21 3.58; O29 0.44 -1.79 3.42; Al(s) -2.98 2.76 -0.18; Ni(s) -0.65 1.94 -0.39; Al(s) -0.61 -0.67 -0.15; Ni(s) -2.97 0.13 -0.40; H(l) -2.54 -2.48 1.78; H(l) -4.48 2.25 2.11; H(l) -4.53 5.01 2.38"}}, "notes": ["Ni(acac)2* is bound differently on the clean face (Ni to 2 Al and 2 Ni; O to 1 Al (×2)), so the two faces' values are of unlike states.", "In RPBE the reactant lies above the free molecule at this structure, so barriers and rates from that state mean little there."], "run_times": ["a search for a fragment's layers with the learned potential PET-MAD (208 atoms): 7,229 s on 16 vCPUs (AMD EPYC).", "anneals by molecular dynamics, and relaxations with a learned potential, and not DFT (160 atoms): 161 s on one shared H100.", "relaxations with a learned potential, and not DFT (160 atoms): 2 s on one shared H100.", "rev-vdW-DF2 relaxation of a slab in our DFT code, 4 runs (160 atoms): 158 to 343 s each on 16 vCPUs (AMD EPYC, Intel Xeon).", "rev-vdW-DF2 single point on a slab in our DFT code, with a search for lower electronic states, 4 runs (160 to 189 atoms): 136 to 542 s each on 16 vCPUs (AMD EPYC, Intel Xeon).", "a search for a fragment's poses with the learned potential PET-MAD (141 atoms): 1,424 s on 16 vCPUs (AMD EPYC).", "a search for a step's saddles with the learned potential PET-MAD, 2 runs (141 to 189 atoms): 2,916 to 6,290 s each on 16 vCPUs (AMD EPYC, Intel Xeon).", "a search for a fragment's poses among spectators with the learned potential PET-MAD (189 atoms): 2,647 s on 16 vCPUs (AMD EPYC).", "rev-vdW-DF2 search for a saddle and its ends in our DFT code, with the learned potential PET-MAD choosing the steps (189 atoms): 3,326 s on 16 vCPUs (Intel Xeon).", "r²SCAN+rVV10 single point on a slab in our DFT code, with a search for lower electronic states, 2 runs (160 to 189 atoms): 453 to 495 s each on 16 vCPUs (AMD EPYC).", "optB88-vdW single point on a slab in our DFT code, with a search for lower electronic states, 2 runs (160 to 189 atoms): 105 to 258 s each on 16 vCPUs (AMD EPYC, Intel Xeon).", "RPBE single point on a slab in our DFT code, with a search for lower electronic states, 2 runs (160 to 189 atoms): 80 to 99 s each on 16 vCPUs (AMD EPYC, Intel Xeon).", "rev-vdW-DF2 force constants of an adsorbate by finite differences in our DFT code, 5 runs (189 atoms): 1,541 to 3,056 s each on 16 vCPUs (AMD EPYC, Intel Xeon)."]}